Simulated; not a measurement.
{"formula": "PdSi2", "space_group": "Fm-3m", "property": "relaxed structure and formation energy", "method": {"name": "r²SCAN", "program": "dft", "known_error": "On alloys and other crystals with few anions or none in our tests, it missed measured formation enthalpies by 0.05 eV per atom and volumes by 1.5% on average. Its competing phases and elements may have used any of our builds. Put on one zero, their energies agreed within 0.13 meV per atom in nine of ten, but about one magnetic run in fifty ended in another state."}, "notes": ["A learned potential took the relaxation's first steps, and DFT finished it. No distortion of lower symmetry was looked for, except any that an order of spins or orbitals brings, so the crystal may be unstable against one.", "The hull is built from a list of measured and predicted phases of these elements, in the same method. Most of those were relaxed by a learned potential and then loosely by DFT, which in a few left the potential's cell as it was.", "In our tests the cohesive energies of 22 transition metals missed by 0.4 eV per atom on average, and a compound carries its elements' errors in proportion.", "The states at the Fermi level are averaged over about 0.1 eV.", "The formation energy is relative to fcc Pd (ferromagnetic in r²SCAN, unlike the real metal; the moments lower that metal by about 10 meV per Pd atom) and diamond Si.", "Our list of phases has no other structure of this formula, so none was compared."], "caution": "Some of these results are doubtful; see the notes after them.", "structure": {"cell": {"a": 5.766}, "sites": [["Pd", "4a", 0, 0, 0], ["Si", "8c", 0.25, 0.25, 0.25]], "relaxed_in": "r²SCAN", "before_relaxation": {"source": "a calculated one from the Alexandria database", "space_group": "Fm-3m", "cell": {"a": 5.82}, "sites": [["Pd", "4a", 0, 0, 0], ["Si", "8c", 0.25, 0.25, 0.25]]}}, "values": {"formation_energy_eV_per_atom": -0.145, "energy_above_hull_meV_per_atom": 196, "cohesive_energy_eV_per_atom": 4.62, "band_gap_eV": 0.0, "states_at_fermi_level_per_eV_per_atom": 0.28, "unenhanced_sommerfeld_coefficient_mJ_per_K2_per_mol_of_atoms": 0.65, "density_g_per_cm3": 5.63, "volume_Å3_per_atom": 15.98, "magnetic_order": "none", "dimensions_of_bonding": 3, "is_polar": false, "nearest_neighbours_Å": {"Pd–Si": 2.5}, "neighbours": {"Pd": "8 Si at 2.50 Å [cube]", "Si": "4 Pd at 2.50 Å and 6 Si at 2.88 Å"}, "lowest_mixture_of_other_formulas": [{"formula": "Pd2Si", "space_group": "P-62m", "share_of_atoms": 0.5, "formation_energy_eV_per_atom": -0.683, "structure_is_from": "the Materials Project"}, {"formula": "Si", "share_of_atoms": 0.5}], "energy_above_that_mixture_meV_per_atom": 196}, "notes_on_the_results": {"notes": ["In a separate calculation of its elastic constants at 0 K, a strain lowered the structure's energy, so it came out mechanically unstable. These values are for it undistorted.", "No lower state came from starting with parallel spins."]}, "run_times": {"relaxation_and_ground_state": ["The learned potential PET-MAD, first guess at the structure, which DFT may not use (3 atoms): 9 s on 4 vCPUs (AMD EPYC).", "r²SCAN single point, 4 runs (3 atoms): from 3 s (9×9×9 k-mesh, light settings) to 6 s (6×6×6 k-mesh, spin-polarised) on 4 vCPUs (Intel Xeon), summing to 17 s.", "r²SCAN relaxation, 2 runs (3 atoms, 4 steps): 5 s (9×9×9 k-mesh) and 7 s (16×16×16 k-mesh) on 4 vCPUs (Intel Xeon).", "r²SCAN single point with band energies (3 atoms, 1,024 k-points, bands at 145 k-points): 5 s on 4 vCPUs (Intel Xeon).", "Together these used 2.9 vCPU-minutes."]}}